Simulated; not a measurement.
{"formula": "CeNi2P2", "space_group": "I4/mmm", "property": "electron–phonon coupling and superconductivity", "method": {"name": "An attempt at harmonic phonons and their coupling to the electrons by linear response in r²SCAN, without spin–orbit coupling, and then at the isotropic Eliashberg equations, with an assumed μ* of 0.13, the conventional value (arXiv:cond-mat/9604124), which we take at the phonons' root mean square energy", "program": "dft", "known_error": "In our tests on 39 superconductors it gave 0.3 to 5.5 times the measured transition temperature, and typically 1.3 times, on 20 its λ was typically 1.5 times the value inferred from experiment, and a few metals that hardly superconduct, or don't, got transitions of up to 12 K, but no crystal in those tests has f electrons among its bands."}, "notes": ["In our test, V and two compounds of Ni got three to five times their measured transitions, and other crystals that are rich in V, Cr or Ni may too.", "The remaining notes are on the crystal's structure and ground state.", "A real form can lie above another if it is made at high pressure or temperature. DFT can also misrank two forms, as r²SCAN puts rutile above anatase, and hcp Co above bcc.", "r²SCAN leaves the 4f electron of trivalent Ce at the Fermi level, which can make an insulator a metal. A partly filled 4f shell has several states in r²SCAN, and a calculation can end in one that is up to 0.1 eV per atom above the lowest.", "r²SCAN can give a metal moments that are too large, or that the real one lacks, and can choose the wrong order."], "caution": "The crystal's structure or ground state is in some doubt; see the notes after the results.", "structure": {"cell": {"a": 3.906, "c": 9.677}, "sites": [["Ce", "2a", 0, 0, 0], ["Ni", "4d", 0, 0.5, 0.25], ["P", "4e", 0, 0, 0.37]], "relaxed_in": "r²SCAN", "starting_structure": "a calculated one from the Materials Project"}, "values": {"electron_phonon_coupling_lambda": null, "superconducting_temperature_K": null}, "ground_state": {"method": "r²SCAN", "program": "dft", "energy_above_hull_meV_per_atom": 35, "magnetic_order": "antiferromagnetic"}, "notes_on_the_results": {"notes": ["No value is given. The ground state has moments, which a run in PBEsol didn't keep, and this calculation is of the crystal without them.", "Its Fermi surface has features that are too fine for the mesh. There were 3 runs, in which the phonons' mesh, the k-points and the Fermi surface's mesh stood for supercells of the following widths. At 11, 33 and 89 Å, the Fermi surface wasn't well resolved, and λ was 0.43. At 11, 33 and 133 Å, the same happened. At 11, 33 and 178 Å, the same happened. No larger mesh was tried, by our limits on a calculation's memory and time. The run's numbers follow all the same. They may be far off.", "The DFT code relaxed the crystal again in r²SCAN, where its volume is 2.0% smaller and its cell's proportions change by 4%. Linear response gave its harmonic phonons and their coupling to the electrons, on a mesh that stands for a supercell 11 Å wide. The electrons' smearing of 0.4 eV, with which the phonons were calculated, can hide a weak charge-density wave. For the sums over the Fermi surface, the phonons and their coupling were interpolated onto a much denser mesh.", "Coupling: λ = 0.43, with 0.66 states per eV per atom at r²SCAN's Fermi level. The phonons that couple have a logarithmic mean of 12.5 meV and a root mean square of 17.0 meV, so λ⟨ω²⟩ = 126 meV². That product goes inversely as the mass of the atoms that move, so it weighs light atoms most, and compares the strength of scattering only between crystals of like masses. The highest phonon is 42.3 meV.", "Phonons under 10.5 meV give half of λ. By wavevector, the 22% of the zone that couples most strongly gives half. The three lowest of the 15 branches give 60%. By the atoms that move, Ce gives 0.07, Ni gives 0.26 and P gives 0.11.", "Transition: the isotropic Eliashberg equations give 0.42 K with an assumed repulsion of μ* = 0.13 at the phonons' root mean square energy, 0.84 K with 0.10 and 0.17 K with 0.16. McMillan's formula gives 0.47 K, and Allen and Dynes's 0.48 K.", "The anisotropic equations, which let the gap vary over the Fermi surface as it can in a clean crystal, and follow the density of states away from the Fermi level, give 0.61 K. At a quarter of that temperature, the middle 90% of the states at the Fermi level have gaps of 0.027 to 0.118 meV, a spread of 120% of their mean. With a transition under 1 K, that spread is unsure, and isn't among the values.", "The coupling makes the electrons 1 + λ = 1.43 times as heavy, and with that their heat capacity over the temperature is γ = 11.11 mJ/(mol K²) per formula unit. The bands alone give a plasma energy of E = 2.4 eV and a Fermi speed of v = 0.22 × 10⁶ m/s, in the mean over directions. Without defects, the London penetration depth is then ħc√(1 + λ)/E = 100 nm. Mitrović's fit gives a superconducting gap of Δ = 0.0634 meV for the isotropic transition, and so a coherence length of ħv/(πΔ(1 + λ)) = 500 nm.", "With an eighth of the points on the mesh for the Fermi surface, λ comes out within 1%, and the transition within 0.1 K. The density of states on the mesh for the Fermi surface is 10% above the converged one, so λ is probably about as much too high. The figure that is given for the states at the Fermi level is the converged one, and not the mesh's. These numbers are from the run at 11, 33 and 178 Å. At q = (0.5, 0, 0.5) in the reciprocal axes of the cell that is given, where a distortion would double the primitive cell, the phonons are merely interpolated, so an instability there could be missed.", "Spin fluctuations are left out, and if they are strong here they would lower the transition, or remove it. r²SCAN treats the f electrons of Ce as ordinary band electrons, which is wrong where they are nearly localised. Their repulsion, which is left out, makes them heavier, and can break pairs or bind them without phonons, so the real heat capacity and transition may be quite different. Spin–orbit coupling is left out, which may matter with Ce.", "The remaining notes are on the crystal's structure and ground state.", "The crystal lies 35 meV per atom above another structure of this formula, one built by analogy with a form of ThNi₂P₂, in space group Pnma."]}, "run_times": {"this_property": ["r²SCAN single point, 2 runs (5 atoms): 8 s (128 k-points) and 15 s (1,200 k-points) on 4 vCPUs (Intel Xeon).", "r²SCAN relaxation (5 atoms, 512 k-points, 6 steps): 20 s on 4 vCPUs (Intel Xeon).", "r²SCAN DFPT electron–phonon coupling with its ground state, Boltzmann resistivity and Eliashberg equations (5 atoms, 432 k-points, 16-point q-mesh, 8,192-point fine k- and q-mesh): 1.9 h on 16 vCPUs (Intel Xeon).", "r²SCAN DFPT electron–phonon coupling with its ground state, Boltzmann resistivity and Eliashberg equations, 2 runs (5 atoms, 432 k-points, 16-point q-mesh): 56 min (27,648-point fine k- and q-mesh) and 1.8 h (65,536-point fine k- and q-mesh) on 60 vCPUs (Intel Xeon).", "Together these used 193 vCPU-hours."]}}